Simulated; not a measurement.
{"formula": "MgZrIrIn", "space_group": "F-43m", "property": "point defect", "of": {"defect": "Sn on In's site"}, "method": {"name": "DD-RSH-CAM supercell at one k-point, with the atoms held where r²SCAN left them after a search in PBEsol, and corrected for its size", "program": "VASP 6.6.1, with our DFT code for the band gap and the permittivities, and pydefect 0.10.1 for the correction", "known_error": "Seventeen donors' levels were 0.19 eV from measured ones on average, but the six deeper than 0.1 eV were 0.4 off and the worst 1.7."}, "notes": ["Charges from +1 to −1 were calculated, in a supercell of 52 atoms whose images lie 10.4 Å apart. There, at one mean-value k-point, away from Γ, VASP relaxed ten defect structures with PBEsol, and then, with r²SCAN, the best at each charge that the defect held. A relaxation stops, often at its first step in the second functional, once it is predicted to gain under 4 meV more in the first or 8 meV in the second, and that gain is counted. One that runs out of steps may have up to 50 meV left. The size correction (after Kumagai and Oba) uses a static permittivity of 36.", "Only the nearest neighbours are listed, so longer bonds may be left out.", "A shallow level's depth isn't the hybrid's own, since the model takes its mass and permittivity from the study in r²SCAN.", "The remaining notes are on the crystal's structure and ground state.", "In an intermetallic compound, boride, carbide or silicide of a transition metal, the gap in r²SCAN can be too wide as well as too narrow."], "caution": "Some of these results are doubtful; see the notes after them.", "values": {"host_band_gap_eV": 0.91, "stable_charges": [1, 0], "transition_levels": [{"charges": "+1/0", "above_valence_band_eV": 0.9, "below_conduction_band_eV": 0.01, "kind": "shallow donor"}]}, "structure": {"cell": {"a": 6.596}, "sites": [["Mg", "4a", 0, 0, 0], ["Zr", "4c", 0.25, 0.25, 0.25], ["Ir", "4b", 0.5, 0.5, 0.5], ["In", "4d", 0.75, 0.75, 0.75]], "relaxed_in": "r²SCAN", "starting_structure": "a calculated one from the Open Quantum Materials Database"}, "ground_state": {"method": "r²SCAN", "program": "our DFT code", "energy_above_hull_meV_per_atom": 28, "magnetic_order": "none"}, "notes_on_the_results": {"notes": ["VASP then ran DD-RSH-CAM on two of the defect's structures and on the perfect cell, with the atoms held. Those are the states that were stable in r²SCAN or might become so, and the hybrid hasn't tested any other charge. The valence-band top is the perfect cell's highest level, moved by r²SCAN's step from its k-point to the true top, and the gap of 0.9 eV is DD-RSH-CAM's by our DFT code. These values leave out spin–orbit coupling, which narrows the ground state's gap by 0.02 eV. DD-RSH-CAM's share of exact exchange falls from 100% at short range to 5% at long range, which is the inverse of the crystal's electronic permittivity, and is half way between at 0.3 Å. Where a band edge is made of d levels whose shell isn't full, DD-RSH-CAM's gap can be far too wide: by 1 to 3 eV in the monoxides from MnO to NiO (Liu et al., 2020, J. Phys.: Condens. Matter 32, 015502). In our tests it is 0.7 eV too wide in TiO₂, whose shell is empty, and in LiCoO₂, whose cobalt has no moment, it is 6.5 eV where HSE06 gives 4.2.", "As the Fermi level rises through the gap, the defect's charge goes from +1 to 0. (+1/0) is shallow: no deeper state of its electron was found, and a hydrogen-like model with a calculated band mass of 1.1 free-electron masses binds it by roughly 0.011 eV. No negative state was found to be stable in the gap.", "Counting from the valence-band top, the study from r²SCAN's energies, in HSE06's gap of 1.1 eV, has (+1/0) shallow, about 0.011 eV from the conduction-band bottom by a hydrogen-like model.", "At a charge of +1, it has 4 Ir at 2.81 Å, 4 Mg at 2.89 Å and 6 Zr at 3.30 Å, where In had 4 Mg at 2.86 Å, 4 Ir at 2.86 Å and 6 Zr at 3.30 Å.", "In DD-RSH-CAM some of the charge is in a band at a charge of 0, so that state is left out.", "This method can miss carriers that trap themselves on low-spin Co in its oxides, so it may miss one on Ir here, and a shallow level may in truth be deep. At a charge of −1 the extra electrons spread widely from each of the search's usual starting structures that settled in PBEsol, whose conduction band lies too low. So four distorted starting structures were relaxed again at a k-point where that band lies 0.29 eV higher. None gave a settled structure with those electrons localised in the gap. A DX centre isn't ruled out.", "These further numbers aren't settled. A state at a charge of 0 isn't counted, since some of the charge is in a band. If it is counted, then by DD-RSH-CAM's own states, at +1 and 0, (+1/0) lies 0.05 eV below the conduction-band bottom. The energy of so spread an electron depends on the cell. At its one k-point, the perfect crystal's lowest empty level lies 0.15 eV above the conduction-band bottom, and the electron gains up to 0.11 eV by exchange with itself."]}, "run_times": {"this_property": ["Our DFT code, r²SCAN DFPT permittivity and Born charges with their ground state (4 atoms, 6×6×6 k-mesh, further k-points of its own for the field's response): 14 s on 4 vCPUs (AMD EPYC).", "Our DFT code, RPA@r²SCAN dielectric matrix at one q-point with its ground state (4 atoms, 2×2×2 k-mesh, 644 empty bands, 150 eV screening cutoff): 6 s on 4 vCPUs (Intel Xeon).", "Our DFT code, DD-RSH-CAM single point (4 atoms, 6×6×6 k-mesh): 26 s on 16 vCPUs (Intel Xeon).", "Our DFT code, DD-RSH-CAM's screened stand-in single point with band energies (4 atoms, 6×6×6 k-mesh, bands at 2 k-points): 15 s on 16 vCPUs (AMD EPYC).", "Our DFT code, r²SCAN single point (4 atoms, 5×5×5 k-mesh): 4 s on 4 vCPUs (AMD EPYC).", "Our DFT code, HSE06 single point with band energies (4 atoms, 6×6×6 k-mesh, bands at 2 k-points): 23 s on 16 vCPUs (AMD EPYC).", "Our DFT code, r²SCAN single point with band energies (4 atoms, 7×7×7 k-mesh, bands at 4 k-points): 3 s on 4 vCPUs (AMD EPYC).", "Our DFT code, r²SCAN DFPT Γ-point phonons, permittivity and Born charges with their ground state (4 atoms, 6×6×6 k-mesh, further k-points of its own for the field's response): 15 s on 4 vCPUs (AMD EPYC).", "pydefect, finite-size charge corrections, 10 runs: 2 to 3 s each on 4 vCPUs (AMD EPYC), summing to 27 s.", "Its runs, timed or not, include those on the perfect crystal, and the semilocal search for the defect's structures."]}}